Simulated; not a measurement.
{"formula": "CaSn2S4", "space_group": "Ama2", "property": "band gap", "method": {"name": "HSE06, without phonons or spin–orbit coupling, but for the values that name the coupling", "program": "dft", "known_error": "In our tests on 150 semiconductors to which it gave 1 to 4 eV, HSE06 missed the measured gap by 0.3 eV on average, and was up to about 1 eV too narrow in ionic ones."}, "notes": ["HSE06's band edges were sought on its k-mesh, at points where the ground state's bands lie at or near their edges, and where its own levels pointed to a narrower gap. So a place that symmetry doesn't fix is usually taken from those bands, and is only rough.", "The change that spin–orbit coupling makes to the gap is from HSE06 made self-consistent with it.", "Coordinates of k are in the reciprocal axes of the conventional cell."], "structure": {"cell": {"a": 9.545, "b": 9.908, "c": 7.206}, "sites": [["Ca", "4a", 0, 0, 0], ["Sn", "4b", 0.25, 0.192, 0.4576], ["Sn", "4b", 0.25, 0.279, 0.9694], ["S", "4b", 0.25, 0.0643, 0.8044], ["S", "4b", 0.25, 0.4686, 0.7623], ["S", "8c", 0.0452, 0.2679, 0.1585]], "relaxed_in": "r²SCAN+rVV10", "starting_structure": "a calculated one from the Open Quantum Materials Database"}, "values": {"band_gap_eV": 1.9, "gap_type": "indirect", "valence_top_at": "zone-boundary point k = (0, 1, 0)", "conduction_bottom_at": "zone-boundary point k = (0, 0.5, 0.5)", "least_direct_gap_eV": 2.36, "least_direct_gap_at": "near k = (0.14, 1, 0)", "band_gap_with_spin_orbit_eV": 1.89, "least_direct_gap_with_spin_orbit_eV": 2.22}, "ground_state": {"method": "r²SCAN+rVV10", "program": "dft", "energy_above_hull_meV_per_atom": 81, "band_gap_eV": 1.53, "band_gap_with_spin_orbit_eV": 1.51, "magnetic_order": "none"}, "run_times": {"this_property": ["HSE06 single point with band energies, 2 runs (14 atoms, bands at 1 k-point): 16 s (16 k-points) and 20 s (32 k-points) on 16 vCPUs (AMD EPYC).", "HSE06+SOC single point with band energies (14 atoms, 16 k-points, bands at 1 k-point): 92 s on 16 vCPUs (AMD EPYC).", "Together these used 34 vCPU-minutes."]}}